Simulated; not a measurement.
{"formula": "Ag3ZrCl8", "space_group": "C222", "property": "band gap", "method": {"name": "HSE06, without phonons or spin–orbit coupling", "program": "dft", "known_error": "In our tests HSE06 left no gap in two magnets that are measured to have one of about 1 eV or more."}, "notes": ["The calculation keeps the crystal's symmetry, so it could miss a gap that needs orbitals or charges to order, or atoms to pair.", "The remaining notes are on the crystal's structure and ground state.", "Without a U, r²SCAN+rVV10 can turn an insulating oxide or halide with moments into a metal.", "r²SCAN+rVV10 can give a metal moments that are too large, or that the real one lacks, and can choose the wrong order."], "caution": "Some of these results are doubtful; see the notes after them.", "structure": {"cell": {"a": 7.093, "b": 10.991, "c": 7.655}, "sites": [["Ag", "2a", 0, 0, 0], ["Ag", "4k", 0.25, 0.25, 0.7635], ["Zr", "2d", 0, 0, 0.5], ["Cl", "4g", 0, 0.2293, 0], ["Cl", "4h", 0, 0.2286, 0.5], ["Cl", "8l", 0.2517, -0.0041, 0.7228]], "relaxed_in": "r²SCAN+rVV10", "starting_structure": "a calculated one from the Alexandria database"}, "values": {"band_gap_eV": 0.0, "sizes_of_the_largest_moments_within_atomic_spheres_μB": {"Ag": 0.15, "Cl": 0.14}}, "ground_state": {"method": "r²SCAN+rVV10", "program": "dft", "energy_above_hull_meV_per_atom": 34, "band_gap_eV": 0.0, "magnetic_order": "ferromagnetic", "kind_of_order_is_decided_in_this_method": false}, "notes_on_the_results": {"notes": ["It isn't counted as a half-metal in HSE06: the majority spin has a gap of 2.77 eV, but the Fermi level lies at or beyond its lower edge.", "HSE06's run for the gap ends with other moments than the ground state's: the net moment per formula unit goes from 0.35 to 0.83 μB.", "The remaining notes are on the crystal's structure and ground state.", "The magnetic order is undecided, since the lowest states are too close to rank with confidence.", "The ground state's Fermi level lies about 0.6 eV below a gap of about 1.7 eV, with 1 hole between them for every 12 atoms."]}, "run_times": {"this_property": ["HSE06 single point with band energies (12 atoms, 48 k-points, bands at 10 k-points, spin-polarised): 51 s on 16 vCPUs (AMD EPYC).", "PBEsol+U single point (12 atoms, 8 k-points, spin-polarised): 14 s on 4 vCPUs (Intel Xeon).", "HSE06 single point (12 atoms, 48 k-points, spin-polarised): 61 s on 16 vCPUs (Intel Xeon).", "Together these used 31 vCPU-minutes."]}}